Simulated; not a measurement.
{"formula": "C3H2O4", "space_group": "P4_12_12", "property": "effective masses", "method": {"name": "r²SCAN+rVV10 without spin–orbit coupling or phonons, as the bare bands' conductivity masses, averaged over each edge's carriers at 300 K", "program": "The DFT code and BoltzTraP2 26.3.1"}, "notes": ["A carrier's mass is the harmonic mean over directions.", "The distance to the next band is the least at one k-point, among the states within 0.1 eV of the edge.", "Coordinates of k are in the reciprocal axes of the conventional cell.", "The remaining notes are on the crystal's structure and ground state.", "In a crystal of molecules, the gap in r²SCAN+rVV10 was typically 35 to 45% narrower than by G₀W₀ in our tests."], "structure": {"cell": {"a": 6.02, "c": 10.468}, "sites": [["C", "4a", 0.1177, 0.1177, 0], ["C", "8b", 0.0816, 0.1817, 0.5602], ["H", "8b", 0.0987, 0.278, 0.0467], ["O", "8b", 0.0554, 0.9082, 0.4083], ["O", "8b", 0.1409, 0.3433, 0.6177]], "relaxed_in": "r²SCAN+rVV10", "starting_structure": "a calculated one from the Open Quantum Materials Database"}, "values": {"electron_mass_mₑ": 13, "electron_masses_by_direction_mₑ": {"in the ab plane": 12, "along c": 14}, "electron_density_of_states_mass_mₑ": 15, "effective_density_of_conduction_states_at_300_K_per_cm3": 1.5e+21, "conduction_bottom_at": "near k = (0, 0, 0.11)", "distance_to_the_next_conduction_band_eV": 0.0, "hole_mass_mₑ": 16, "hole_masses_by_direction_mₑ": {"in the ab plane": 36, "along c": 7.7}, "hole_density_of_states_mass_mₑ": 28, "effective_density_of_valence_states_at_300_K_per_cm3": 3.8e+21, "valence_top_at": "X", "distance_to_the_next_valence_band_eV": 0.0}, "ground_state": {"method": "r²SCAN+rVV10", "program": "dft", "energy_above_hull_meV_per_atom": 259, "magnetic_order": "none"}, "notes_on_the_results": {"notes": ["The valence band comes within 0.02 eV of its top at a point near k = (0, 0, 0.11) too.", "Two bands meet at the valence top, to within 5 meV.", "The remaining notes are on the crystal's structure and ground state.", "The crystal's relaxation began in space group P4_1 with 36 atoms in the primitive cell, and ended within 0.03 Å of the higher symmetry of space group P4_12_12."], "on_the_method": {"known_error": "We have no test on crystals of molecules or on bands as narrow as its electrons' and holes', whose masses depend strongly on the functional, and whose real carriers often hop as small polarons."}}, "run_times": {"this_property": ["r²SCAN+rVV10 single point with band energies, 5 runs (36 atoms, 36 k-points): from 9 s (bands at 24 k-points) to 67 s (bands at 320 k-points) on 16 vCPUs, summing to 2.6 min.", "r²SCAN+rVV10 single point with band energies (36 atoms, 36 k-points, bands at 2 k-points): 18 s on 4 vCPUs (Intel Xeon).", "BoltzTraP2, band interpolation and Boltzmann transport (36 atoms, 8 bands, 201 irreducible k-points): 3 s on 4 vCPUs (Intel Xeon).", "Together these used 43 vCPU-minutes."]}}